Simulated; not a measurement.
{"formula": "Pr(SO4)Cl", "space_group": "P2_1/c", "property": "infrared spectrum", "method": {"name": "r²SCAN, from the harmonic vibrations at Γ and the Born charges", "program": "our DFT code", "known_error": "In our tests of r²SCAN on 200 measured infrared and Raman lines of 41 crystals, half of the frequencies were within 1.6% and nine in ten within 7%, soft ones worst, but no intensity was compared with a measurement; none of those tests used our PAW files with 4f in the core."}, "notes": ["By symmetry, the optical modes are 21Ag + 21Bg, seen in Raman spectra alone; and 20Au + 19Bu, seen in infrared spectra alone.", "Only a few kinds of bond are examined in naming a mode's motion, so it may also stretch others.", "The lines are at their harmonic, transverse frequencies. Stability away from Γ wasn't calculated. Intensities are areas, averaged over directions and for a mole of the formula as it's written. A relative one has the largest as 100, and is null where symmetry forbids the line. Brackets give the direction of the field that is absorbed. Only the main shares of the kinetic energy are given.", "The remaining notes are on the crystal's structure and ground state.", "Pr is calculated as trivalent, with its 4f electrons held in the core, so their moment and levels are left out. Its PAW file is pslibrary's, regenerated with an added f projector that was set by agreement with VASP.", "Pr's filled 4f level can really lie above the anions' bands, and narrow the gap greatly.", "The gap in r²SCAN is usually too narrow, unless a real 4f level lies inside it."], "caution": "Some of these results are doubtful; see the notes after them.", "structure": {"cell": {"a": 6.702, "b": 8.12, "c": 8.584, "beta": 114.07}, "sites": [["Pr", "4e", 0.1141, 0.1954, 0.2243], ["S", "4e", 0.278, 0.583, 0.0652], ["Cl", "4e", 0.2324, 0.0358, 0.9717], ["O", "4e", 0.1273, 0.6854, 0.112], ["O", "4e", 0.1768, 0.5821, 0.8726], ["O", "4e", 0.2892, 0.0877, 0.6236], ["O", "4e", 0.494, 0.6573, 0.1266]], "relaxed_in": "r²SCAN", "starting_structure": "a calculated one from the Materials Project"}, "values": {"infrared_active_lines": 39, "strongest_line_cm-1": 1150, "its_intensity_km_per_mol": 889, "total_intensity_km_per_mol": 4781, "highest_polar_longitudinal_frequency_cm-1": 1287, "lines": [{"frequency_cm-1": 59, "symmetry": "Au (∥ b)", "relative_intensity": 2, "raman_active": false, "kinetic_energy": "Pr 70%, O 19%"}, {"frequency_cm-1": 66, "symmetry": "Ag", "relative_intensity": null, "raman_active": true, "kinetic_energy": "Pr 69%, O 29%"}, {"frequency_cm-1": 82, "symmetry": "Ag", "relative_intensity": null, "raman_active": true, "kinetic_energy": "Pr 80%"}, {"frequency_cm-1": 89, "symmetry": "Bg", "relative_intensity": null, "raman_active": true, "kinetic_energy": "Pr 59%, O 30%"}, {"frequency_cm-1": 90, "symmetry": "Bu (⊥ b)", "relative_intensity": 12, "raman_active": false, "kinetic_energy": "O 63%, Pr 24%"}, {"frequency_cm-1": 91, "symmetry": "Ag", "relative_intensity": null, "raman_active": true, "kinetic_energy": "Pr 77%"}, {"frequency_cm-1": 105, "symmetry": "Bg", "relative_intensity": null, "raman_active": true, "kinetic_energy": "O 79%", "motion": "turns SO₄ groups"}, {"frequency_cm-1": 110, "symmetry": "Au (∥ b)", "relative_intensity": 0, "raman_active": false, "kinetic_energy": "Pr 43%, Cl 39%, O 18%"}, {"frequency_cm-1": 116, "symmetry": "Bu (⊥ b)", "relative_intensity": 0, "raman_active": false, "kinetic_energy": "Pr 71%, O 25%"}, {"frequency_cm-1": 123, "symmetry": "Au (∥ b)", "relative_intensity": 1, "raman_active": false, "kinetic_energy": "O 63%, Pr 17%, S 15%"}, {"frequency_cm-1": 126, "symmetry": "Bu (⊥ b)", "relative_intensity": 0, "raman_active": false, "kinetic_energy": "O 56%, Cl 20%, S 17%"}, {"frequency_cm-1": 126, "symmetry": "Bg", "relative_intensity": null, "raman_active": true, "kinetic_energy": "Pr 60%, O 18%, Cl 17%"}, {"frequency_cm-1": 127, "symmetry": "Ag", "relative_intensity": null, "raman_active": true, "kinetic_energy": "O 71%"}, {"frequency_cm-1": 128, "symmetry": "Bg", "relative_intensity": null, "raman_active": true, "kinetic_energy": "O 55%, Pr 33%"}, {"frequency_cm-1": 128, "symmetry": "Au (∥ b)", "relative_intensity": 0, "raman_active": false, "kinetic_energy": "O 55%, S 19%, Cl 16%", "motion": "shifts SO₄ groups"}, {"frequency_cm-1": 134, "symmetry": "Ag", "relative_intensity": null, "raman_active": true, "kinetic_energy": "O 65%, Pr 25%"}, {"frequency_cm-1": 144, "symmetry": "Au (∥ b)", "relative_intensity": 9, "raman_active": false, "kinetic_energy": "Pr 36%, O 36%, Cl 20%"}, {"frequency_cm-1": 147, "symmetry": "Ag", "relative_intensity": null, "raman_active": true, "kinetic_energy": "O 64%, S 25%", "motion": "shifts SO₄ groups"}, {"frequency_cm-1": 150, "symmetry": "Bu (⊥ b)", "relative_intensity": 13, "raman_active": false, "kinetic_energy": "O 42%, Pr 27%, Cl 24%"}, {"frequency_cm-1": 154, "symmetry": "Bg", "relative_intensity": null, "raman_active": true, "kinetic_energy": "Pr 36%, O 34%, Cl 19%"}, {"frequency_cm-1": 162, "symmetry": "Bg", "relative_intensity": null, "raman_active": true, "kinetic_energy": "O 55%, Cl 35%"}, {"frequency_cm-1": 167, "symmetry": "Bu (⊥ b)", "relative_intensity": 5, "raman_active": false, "kinetic_energy": "Cl 76%"}, {"frequency_cm-1": 174, "symmetry": "Au (∥ b)", "relative_intensity": 1, "raman_active": false, "kinetic_energy": "O 62%, Cl 24%"}, {"frequency_cm-1": 177, "symmetry": "Au (∥ b)", "relative_intensity": 4, "raman_active": false, "kinetic_energy": "Cl 33%, O 30%, Pr 27%"}, {"frequency_cm-1": 177, "symmetry": "Ag", "relative_intensity": null, "raman_active": true, "kinetic_energy": "O 68%, Cl 21%", "motion": "turns SO₄ groups"}, {"frequency_cm-1": 178, "symmetry": "Ag", "relative_intensity": null, "raman_active": true, "kinetic_energy": "Cl 85%"}, {"frequency_cm-1": 193, "symmetry": "Bg", "relative_intensity": null, "raman_active": true, "kinetic_energy": "Pr 47%, O 38%"}, {"frequency_cm-1": 194, "symmetry": "Au (∥ b)", "relative_intensity": 0, "raman_active": false, "kinetic_energy": "Cl 63%, O 18%"}, {"frequency_cm-1": 198, "symmetry": "Ag", "relative_intensity": null, "raman_active": true, "kinetic_energy": "Cl 64%, O 28%"}, {"frequency_cm-1": 198, "symmetry": "Bu (⊥ b)", "relative_intensity": 0, "raman_active": false, "kinetic_energy": "Cl 54%, O 42%"}, {"frequency_cm-1": 199, "symmetry": "Bg", "relative_intensity": null, "raman_active": true, "kinetic_energy": "Cl 52%, O 35%"}, {"frequency_cm-1": 205, "symmetry": "Bu (⊥ b)", "relative_intensity": 15, "raman_active": false, "kinetic_energy": "Cl 52%, Pr 27%, O 16%"}, {"frequency_cm-1": 210, "symmetry": "Bg", "relative_intensity": null, "raman_active": true, "kinetic_energy": "Cl 55%, O 24%"}, {"frequency_cm-1": 210, "symmetry": "Bu (⊥ b)", "relative_intensity": 5, "raman_active": false, "kinetic_energy": "O 75%", "motion": "turns SO₄ groups"}, {"frequency_cm-1": 214, "symmetry": "Au (∥ b)", "relative_intensity": 13, "raman_active": false, "kinetic_energy": "O 64%, Cl 19%, Pr 16%", "motion": "turns SO₄ groups"}, {"frequency_cm-1": 218, "symmetry": "Bg", "relative_intensity": null, "raman_active": true, "kinetic_energy": "O 51%, Pr 22%, Cl 20%", "motion": "stretches Pr–O"}, {"frequency_cm-1": 219, "symmetry": "Ag", "relative_intensity": null, "raman_active": true, "kinetic_energy": "Cl 78%, O 15%"}, {"frequency_cm-1": 225, "symmetry": "Bu (⊥ b)", "relative_intensity": 14, "raman_active": false, "kinetic_energy": "O 46%, Cl 26%, Pr 20%"}, {"frequency_cm-1": 227, "symmetry": "Ag", "relative_intensity": null, "raman_active": true, "kinetic_energy": "O 71%, S 16%", "motion": "stretches Pr–O"}, {"frequency_cm-1": 229, "symmetry": "Au (∥ b)", "relative_intensity": 0, "raman_active": false, "kinetic_energy": "Cl 58%, O 30%"}, {"frequency_cm-1": 233, "symmetry": "Bg", "relative_intensity": null, "raman_active": true, "kinetic_energy": "Cl 64%, O 21%"}, {"frequency_cm-1": 240, "symmetry": "Au (∥ b)", "relative_intensity": 4, "raman_active": false, "kinetic_energy": "O 89%", "motion": "turns SO₄ groups"}, {"frequency_cm-1": 245, "symmetry": "Bg", "relative_intensity": null, "raman_active": true, "kinetic_energy": "O 63%, S 21%", "motion": "shifts SO₄ groups"}, {"frequency_cm-1": 247, "symmetry": "Ag", "relative_intensity": null, "raman_active": true, "kinetic_energy": "O 63%, S 21%", "motion": "shifts SO₄ groups"}, {"frequency_cm-1": 255, "symmetry": "Bu (⊥ b)", "relative_intensity": 0, "raman_active": false, "kinetic_energy": "O 83%", "motion": "turns SO₄ groups"}, {"frequency_cm-1": 417, "symmetry": "Ag", "relative_intensity": null, "raman_active": true, "kinetic_energy": "O 99%", "motion": "bends SO₄ groups"}, {"frequency_cm-1": 421, "symmetry": "Bg", "relative_intensity": null, "raman_active": true, "kinetic_energy": "O 99%", "motion": "bends SO₄ groups"}, {"frequency_cm-1": 438, "symmetry": "Bu (⊥ b)", "relative_intensity": 1, "raman_active": false, "kinetic_energy": "O 99%", "motion": "bends SO₄ groups"}, {"frequency_cm-1": 448, "symmetry": "Au (∥ b)", "relative_intensity": 0, "raman_active": false, "kinetic_energy": "O 100%", "motion": "bends SO₄ groups"}, {"frequency_cm-1": 453, "symmetry": "Ag", "relative_intensity": null, "raman_active": true, "kinetic_energy": "O 99%", "motion": "bends SO₄ groups"}, {"frequency_cm-1": 458, "symmetry": "Bg", "relative_intensity": null, "raman_active": true, "kinetic_energy": "O 99%", "motion": "bends SO₄ groups"}, {"frequency_cm-1": 481, "symmetry": "Au (∥ b)", "relative_intensity": 2, "raman_active": false, "kinetic_energy": "O 98%", "motion": "bends SO₄ groups"}, {"frequency_cm-1": 493, "symmetry": "Bu (⊥ b)", "relative_intensity": 0, "raman_active": false, "kinetic_energy": "O 98%", "motion": "bends SO₄ groups"}, {"frequency_cm-1": 581, "symmetry": "Bu (⊥ b)", "relative_intensity": 6, "raman_active": false, "kinetic_energy": "O 75%, S 24%", "motion": "bends SO₄ groups"}, {"frequency_cm-1": 583, "symmetry": "Au (∥ b)", "relative_intensity": 0, "raman_active": false, "kinetic_energy": "O 74%, S 25%", "motion": "bends SO₄ groups"}, {"frequency_cm-1": 589, "symmetry": "Ag", "relative_intensity": null, "raman_active": true, "kinetic_energy": "O 76%, S 24%", "motion": "bends SO₄ groups"}, {"frequency_cm-1": 594, "symmetry": "Au (∥ b)", "relative_intensity": 1, "raman_active": false, "kinetic_energy": "O 75%, S 25%", "motion": "bends SO₄ groups"}, {"frequency_cm-1": 595, "symmetry": "Bg", "relative_intensity": null, "raman_active": true, "kinetic_energy": "O 75%, S 24%", "motion": "bends SO₄ groups"}, {"frequency_cm-1": 595, "symmetry": "Bu (⊥ b)", "relative_intensity": 5, "raman_active": false, "kinetic_energy": "O 72%, S 27%", "motion": "bends SO₄ groups"}, {"frequency_cm-1": 614, "symmetry": "Bg", "relative_intensity": null, "raman_active": true, "kinetic_energy": "O 76%, S 23%", "motion": "bends SO₄ groups"}, {"frequency_cm-1": 617, "symmetry": "Ag", "relative_intensity": null, "raman_active": true, "kinetic_energy": "O 77%, S 23%", "motion": "bends SO₄ groups"}, {"frequency_cm-1": 644, "symmetry": "Au (∥ b)", "relative_intensity": 10, "raman_active": false, "kinetic_energy": "O 76%, S 23%", "motion": "bends SO₄ groups"}, {"frequency_cm-1": 648, "symmetry": "Bu (⊥ b)", "relative_intensity": 5, "raman_active": false, "kinetic_energy": "O 79%, S 21%", "motion": "bends SO₄ groups"}, {"frequency_cm-1": 650, "symmetry": "Ag", "relative_intensity": null, "raman_active": true, "kinetic_energy": "O 77%, S 23%", "motion": "bends SO₄ groups"}, {"frequency_cm-1": 658, "symmetry": "Bg", "relative_intensity": null, "raman_active": true, "kinetic_energy": "O 78%, S 22%", "motion": "bends SO₄ groups"}, {"frequency_cm-1": 979, "symmetry": "Bg", "relative_intensity": null, "raman_active": true, "kinetic_energy": "O 81%, S 19%", "motion": "stretches S–O"}, {"frequency_cm-1": 980, "symmetry": "Ag", "relative_intensity": null, "raman_active": true, "kinetic_energy": "O 74%, S 26%", "motion": "stretches S–O"}, {"frequency_cm-1": 981, "symmetry": "Bu (⊥ b)", "relative_intensity": 48, "raman_active": false, "kinetic_energy": "O 78%, S 22%", "motion": "stretches S–O"}, {"frequency_cm-1": 992, "symmetry": "Au (∥ b)", "relative_intensity": 0, "raman_active": false, "kinetic_energy": "O 90%", "motion": "stretches S–O"}, {"frequency_cm-1": 1041, "symmetry": "Bu (⊥ b)", "relative_intensity": 74, "raman_active": false, "kinetic_energy": "O 74%, S 26%", "motion": "stretches S–O"}, {"frequency_cm-1": 1041, "symmetry": "Ag", "relative_intensity": null, "raman_active": true, "kinetic_energy": "O 79%, S 21%", "motion": "stretches S–O"}, {"frequency_cm-1": 1057, "symmetry": "Bg", "relative_intensity": null, "raman_active": true, "kinetic_energy": "O 73%, S 27%", "motion": "stretches S–O"}, {"frequency_cm-1": 1078, "symmetry": "Au (∥ b)", "relative_intensity": 4, "raman_active": false, "kinetic_energy": "O 61%, S 38%", "motion": "stretches S–O antisymmetrically"}, {"frequency_cm-1": 1127, "symmetry": "Bg", "relative_intensity": null, "raman_active": true, "kinetic_energy": "O 60%, S 40%", "motion": "stretches S–O antisymmetrically"}, {"frequency_cm-1": 1129, "symmetry": "Ag", "relative_intensity": null, "raman_active": true, "kinetic_energy": "O 59%, S 41%", "motion": "stretches S–O antisymmetrically"}, {"frequency_cm-1": 1150, "symmetry": "Bu (⊥ b)", "relative_intensity": 100, "raman_active": false, "kinetic_energy": "O 60%, S 40%", "motion": "stretches S–O antisymmetrically"}, {"frequency_cm-1": 1151, "symmetry": "Au (∥ b)", "relative_intensity": 82, "raman_active": false, "kinetic_energy": "O 59%, S 41%", "motion": "stretches S–O antisymmetrically"}, {"frequency_cm-1": 1187, "symmetry": "Au (∥ b)", "relative_intensity": 36, "raman_active": false, "kinetic_energy": "O 59%, S 41%", "motion": "stretches S–O antisymmetrically"}, {"frequency_cm-1": 1188, "symmetry": "Ag", "relative_intensity": null, "raman_active": true, "kinetic_energy": "O 57%, S 43%", "motion": "stretches S–O antisymmetrically"}, {"frequency_cm-1": 1209, "symmetry": "Bg", "relative_intensity": null, "raman_active": true, "kinetic_energy": "O 57%, S 43%", "motion": "stretches S–O antisymmetrically"}, {"frequency_cm-1": 1224, "symmetry": "Bu (⊥ b)", "relative_intensity": 62, "raman_active": false, "kinetic_energy": "O 57%, S 43%", "motion": "stretches S–O antisymmetrically"}]}, "ground_state": {"method": "r²SCAN", "program": "our DFT code", "energy_above_hull_meV_per_atom": 0, "magnetic_order_without_4f_moments": "none"}, "notes_on_the_results": {"notes": ["The second strongest line, at 1151 cm⁻¹, is 82% as strong as the strongest, so a small error could make them change places.", "The Born charges, as means over directions and each element's atoms, are 4.16 for Pr, 4.00 for S, −1.18 for Cl and −1.75 for O. A line's dipole needn't follow from the mean Born charges, since their principal values run from −1.49 to −0.72 for Cl and from −3.48 to −0.92 for O."]}, "run_times": {"this_property": ["Our DFT code, r²SCAN DFPT Γ-point phonons, permittivity and Born charges with their ground state (28 atoms, 24 k-points): 23 min on 16 vCPUs (Intel Xeon)."]}}